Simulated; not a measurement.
{"formula": "Sn2TeS3", "space_group": "C2/m", "property": "point defect", "of": {"defect": "Sb on Sn's site", "site": ["Sn", "4g", 0, 0.2456, 0]}, "method": {"name": "HSE06 supercell at one k-point, with the atoms held where r²SCAN+rVV10 left them after a search in PBEsol, and corrected for its size", "program": "VASP 6.6.1, with our DFT code for the band gap and the permittivities, and pydefect 0.10.1 for the correction"}, "notes": ["Charges from +1 to −1 were calculated, in a supercell of 48 atoms whose images lie 11.8 Å apart. There, at one mean-value k-point, away from Γ, VASP relaxed eleven defect structures with PBEsol, and then, with r²SCAN+rVV10, the best at each charge that the defect held. A relaxation stops, often at its first step in the second functional, once it is predicted to gain under 4 meV more in the first or 8 meV in the second, and that gain is counted. One that runs out of steps may have up to 50 meV left. The size correction (after Kumagai and Oba) uses a static permittivity of 8 to 20 by axis. Of two sites it is on the one that is lowest at a charge of +1, by 0.06 eV in PBEsol. Its other charges were started only there, and on another site its levels may differ.", "VASP then ran HSE06 on three of the defect's structures and on the perfect cell, with the atoms held. Those are the states that were stable in r²SCAN or might become so, and the hybrid hasn't tested any other charge. The valence-band top is the perfect cell's highest level, moved by r²SCAN's step from its k-point to the true top, and the gap of 1.1 eV is HSE06's by our DFT code. These values leave out spin–orbit coupling, which hardly changes the ground state's gap.", "Only the nearest neighbours are listed, so longer bonds may be left out.", "The remaining notes are on the crystal's structure and ground state.", "Without spin–orbit coupling, a narrow gap in r²SCAN+rVV10 of a compound of Sb, Te, Hg or Tl can be too wide as well as too narrow."], "caution": "Some of these results are doubtful; see the notes after them.", "values": {"host_band_gap_eV": 1.06, "stable_charges": [1, 0, -1], "transition_levels": [{"charges": "+1/0", "above_valence_band_eV": 0.51, "below_conduction_band_eV": 0.55}, {"charges": "0/-1", "above_valence_band_eV": 0.68, "below_conduction_band_eV": 0.38}]}, "structure": {"cell": {"a": 12.514, "b": 7.539, "c": 9.026, "beta": 133.59}, "sites": [["Sn", "4g", 0, 0.2456, 0], ["Sn", "4i", 0.2509, 0, 0.4963], ["Te", "4i", 0.4339, 0, 0.1658], ["S", "4i", 0.0287, 0, 0.8306], ["S", "8j", 0.2196, 0.2469, 0.6673]], "relaxed_in": "r²SCAN+rVV10", "starting_structure": "a calculated one from the Open Quantum Materials Database"}, "ground_state": {"method": "r²SCAN+rVV10", "program": "our DFT code", "energy_above_hull_meV_per_atom": 40, "magnetic_order": "none"}, "notes_on_the_results": {"notes": ["As the Fermi level rises through the gap, the defect's charge goes from +1 to 0, then −1. (+1/0) lies 0.51 eV above the valence-band top and 0.55 eV below the conduction-band bottom. (0/−1) lies 0.68 eV above the valence-band top and 0.38 eV below the conduction-band bottom.", "Counting from the valence-band top, the study from r²SCAN+rVV10's energies, in the same gap, has (+1/0) at 0.41 eV; (0/−1) at 0.59 eV.", "At a charge of +1, it has 4 S at 2.54 to 2.57 Å and 2 Te at 2.88 Å, where Sn had 4 S at 2.58 to 2.61 Å and 2 Te at 2.88 Å. At a charge of 0, with one unpaired electron and 58% of the atoms' spin on one Sb, two Te and two S, it has 4 S at 2.60 to 2.63 Å and 2 Te at 2.92 Å, where Sn had 4 S at 2.58 to 2.61 Å and 2 Te at 2.88 Å. At a charge of −1, it has 4 S at 2.66 to 2.69 Å and 2 Te at 2.97 Å, where Sn had 4 S at 2.58 to 2.61 Å and 2 Te at 2.88 Å.", "Not every starting structure settled in the search for a distortion that traps an electron at a charge of +1, so a lower state at a charge of 0 may have been missed.", "The charge 0 is stable by only 0.09 eV, which is within this method's error, so it may not be stable at all.", "The remaining notes are on the crystal's structure and ground state.", "The crystal's relaxation moved far from the starting structure.", "The crystal's relaxation began in space group P-1 with 12 atoms in the primitive cell, and ended within 0.03 Å of the higher symmetry of space group C2/m."], "on_the_method": {"known_error": "Twenty donors' levels were 0.13 eV from measured ones on average, but the eight deeper than 0.1 eV were 0.3 off and the worst 1.2."}}, "run_times": {"this_property": ["Our DFT code, r²SCAN single point (12 atoms, 36 k-points): 10 s on 4 vCPUs (AMD EPYC).", "Our DFT code, r²SCAN single point (12 atoms, 5×5×5 k-mesh): 8 s on 16 vCPUs (AMD EPYC).", "Our DFT code, r²SCAN single point with band energies, 2 runs (12 atoms, 80 k-points): 12 s (bands at 53 k-points) and 18 s (bands at 247 k-points) on 16 vCPUs (AMD EPYC).", "Our DFT code, r²SCAN single point with band energies (12 atoms, 4×4×4 k-mesh, bands at 4 k-points): 14 s on 4 vCPUs (AMD EPYC).", "Our DFT code, HSE06 single point with band energies (12 atoms, 4×4×4 k-mesh, bands at 4 k-points): 2.6 min on 32 vCPUs (Intel Xeon).", "Our DFT code, r²SCAN DFPT Γ-point phonons, permittivity and Born charges with their ground state (12 atoms, 80 k-points, further k-points of its own for the field's response): 73 s on 16 vCPUs (AMD EPYC).", "pydefect, finite-size charge corrections, 13 runs: 2 to 4 s each on 4 vCPUs, summing to 31 s.", "Its runs, timed or not, include those on the perfect crystal, and the semilocal search for the defect's structures."]}}